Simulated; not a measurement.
{"formula": "SrLaPt8B2", "space_group": "P6/mmm", "property": "optical response and colour of a metal", "method": {"name": "r²SCAN", "program": "dft", "known_error": "In our tests on 21 metals, its reflectance near 633 nm missed the measured one by 4 percentage points in the median, but by 19 to 28 in copper, TiN and AuAl₂, and in an earlier test by 38 in VN."}, "notes": ["The spectrum is that of independent particles, without local fields or spin–orbit coupling. The free electrons' damping isn't calculated, but taken as 0.1 eV. The transitions between bands are smeared by 0.1 eV, and their lifetimes, which would smooth peaks and dips, are left out.", "A reflectance is a flat surface's at normal incidence, and the colour is that of its mirror reflection in daylight. They and ε are means over polarisations. The film is free-standing and has that mean ε, and the sunlight is AM1.5G. The sphere is far smaller than the wavelength, and a value for a range is a mean over photon energy. The dip is the lowest clear local minimum from 390 to 750 nm, and its place is only rough.", "r²SCAN misplaces the f levels of La, so the transitions from or to them are unreliable.", "The lowest plasmon is taken as the first energy at which ε₁ rises through zero with an ε₂ under 2, or under 5 if that zero is sharp. The strongest peak of energy loss can lie far higher. Over 8 eV ε₁ often grazes zero, so the plasmon can be many eV wide, and another zero could have counted. Its energy hasn't been tested against measurement."], "structure": {"cell": {"a": 5.532, "c": 7.603}, "sites": [["Sr", "1a", 0, 0, 0], ["La", "1b", 0, 0, 0.5], ["Pt", "2c", "1/3", "2/3", 0], ["Pt", "6i", 0.5, 0, 0.3007], ["B", "2d", "1/3", "2/3", 0.5]], "relaxed_in": "r²SCAN", "starting_structure": "a calculated one from the Open Quantum Materials Database"}, "values": {"unscreened_plasma_energy_of_free_electrons_eV": 3.82, "least_unscreened_plasma_energy_over_polarisations_eV": 3.12, "polarisation_of_plasmon_and_onset": "along c", "lowest_plasmon_eV": 10.47, "interband_onset_eV": null, "reflectance_percent": {"450 nm": 50, "550 nm": 53, "633 nm": 57, "650 nm": 57}, "permittivity_at_633_nm": {"ε1": -2.3, "ε2": 22}, "dip_in_reflectance": {"wavelength_nm": 480, "reflectance_percent": 48}, "interband_ε2": {"0.5 eV": 68, "0.75 eV": 43, "1 eV": 35, "1.25 eV": 36, "1.5 eV": 21, "2 eV": 21, "3 eV": 15, "5 eV": 6.6}, "plasmonic_quality_−ε1/ε2_at_633_nm": 0.1, "colour_CIELAB": {"L*": 78, "a*": 3, "b*": 4, "C*": 5}, "sunlight_absorbed_by_an_opaque_piece_percent": 42, "daylight_through_a_10_nm_film_percent": 26, "width_of_hyperbolic_range_eV": 0.0, "absorption_of_a_small_sphere_in_water_um2_per_um3": {"400 to 700 nm": 15, "700 to 1350 nm": 5.1}, "mean_interband_ε2_from_800_to_2500_nm": 39}, "ground_state": {"method": "r²SCAN", "program": "dft", "energy_above_hull_meV_per_atom": 42, "magnetic_order": "none"}, "notes_on_the_results": {"notes": ["The free electrons' plasma energy is 3.82 eV (3.1 across c and 4.9 along c). The plasmon is given for light polarised along c, where the crystal conducts best. That polarisation's ε₁ first rises through zero at 4.74 eV, but with an ε₂ of 4.9 that is too damped to count as a plasmon. With such a loss a zero counts only if its width is under a fifth of its energy, and this one's width is 2.33 eV. The lowest zero that is sharp, or has little loss, is the plasmon at 10.47 eV.", "Up to 8 eV, the mean ε₂ of the transitions between bands has a local peak of 6.3 at 6.4 eV. For light polarised along c, the ε₂ of the transitions between bands is already over 1 at 0.3 eV, the lowest energy that is looked at, so no onset is given. A clear window, in which it stays under 1 just above the plasmon, is looked for only where the plasmon lies under 5 eV.", "At 633 nm, by axis, ε is 1.8 + 20i across c and −10 + 26i along c. Depending on the polarisation, it reflects 53% across c and 66% along c, a contrast of 13 points.", "The absorption of a small sphere of it in water has no strong, clear peak between 0.5 and 5 eV, but rises to 66 μm² per μm³ by 5 eV. The sphere's plasmon needs ε₁ near −3.5 and a small ε₂.", "From 1.55 eV to 3.06 eV, ε₁ is negative for one polarisation and positive for another, and that is the widest of several such stretches. But to count as hyperbolic it has to be larger in size than ε₂ in both, and no such range is 0.05 eV wide. Within that stretch it comes nearest at 2.72 eV, where ε is 2.9 + 16i across c and −2.9 + 15i along c.", "The remaining notes are on the crystal's structure and ground state.", "The crystal lies 42 meV per atom above another structure of this formula, one from OQMD in space group P6/mmm too but with its atoms arranged differently."]}, "run_times": {"this_property": ["r²SCAN single point with independent-particle optics (12 atoms, 384 k-points, 204 bands, k·p interpolation between the k-points): 3.6 min on 4 vCPUs (Intel Xeon)."]}}